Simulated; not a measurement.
{"formula": "K3AuH2", "space_group": "P2_1/m", "property": "band gap", "method": {"name": "HSE06, without phonons or spin–orbit coupling, but for the values that name the coupling", "program": "dft", "known_error": "In our tests on 150 semiconductors to which it gave 1 to 4 eV, HSE06 missed the measured gap by 0.3 eV on average, and was up to about 1 eV too narrow in ionic ones."}, "notes": ["HSE06's band edges were sought on its k-mesh, at points where the ground state's bands lie at or near their edges, and where its own levels pointed to a narrower gap. So a place that symmetry doesn't fix is usually taken from those bands, and is only rough.", "The change that spin–orbit coupling makes to the gap is from HSE06 made self-consistent with it.", "In our tests on 16 gaps under 4 eV, HSE06 with the coupling was 0.2 eV narrower than measured on average, and it can be 1 eV narrower in an ionic crystal.", "Coordinates of k are in the reciprocal axes of the conventional cell."], "values": {"band_gap_eV": 2.92, "gap_type": "indirect", "valence_top_at": "near k = (0.48, 0.45, 0.06)", "conduction_bottom_at": "near k = (0.07, 0, 0.4)", "least_direct_gap_eV": 3.03, "least_direct_gap_at": "near k = (0.49, 0.47, 0.07)", "band_gap_with_spin_orbit_eV": 2.86, "least_direct_gap_with_spin_orbit_eV": 2.94}, "structure": {"cell": {"a": 7.395, "b": 4.04, "c": 10.859, "beta": 102.85}, "sites": [["K", "2e", 0.1205, 0.25, 0.1541], ["K", "2e", 0.1896, 0.25, 0.4821], ["K", "2e", 0.3492, 0.25, 0.8549], ["Au", "2e", 0.5265, 0.25, 0.3453], ["H", "2e", 0.7593, 0.25, -0.0025], ["H", "2e", 0.9912, 0.25, 0.68]], "relaxed_in": "r²SCAN+rVV10", "starting_structure": "a calculated one from the Alexandria database"}, "ground_state": {"method": "r²SCAN+rVV10", "program": "dft", "energy_above_hull_meV_per_atom": 87, "band_gap_eV": 2.7, "band_gap_with_spin_orbit_eV": 2.61, "magnetic_order": "none"}, "run_times": {"this_property": ["HSE06 single point with band energies, 2 runs (12 atoms): 10 s (30 k-points, bands at 9 k-points) and 17 s (12 k-points, bands at 3 k-points) on 16 vCPUs.", "HSE06+SOC single point with band energies (12 atoms, 12 k-points, bands at 3 k-points): 80 s on 16 vCPUs (Intel Xeon).", "Together these used 29 vCPU-minutes."]}}